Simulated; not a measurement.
{"material": "Fm-3m CaF₂(111) on graphene", "what": "A dielectric film's permittivity, and the inverse capacitance of its ideal interface, calculated in r²SCAN+rVV10", "check_against_measurements": "The interface capacitance from this method failed its check against measurements, so it is only an ideal, abrupt interface's and shouldn't be taken for a real device's. On six measured capacitors it did worse than guessing, being about 60 m²/F too low for two of amorphous Al₂O₃, for which sapphire stood in, and from 7 too low to 9 too high for the others. The permittivities were far better than guessing, but also missed the bars that were set beforehand: the static one through a few crystals with soft modes, and the electronic one narrowly.", "cell": {"method": "Both lattices are from r²SCAN+rVV10 in VASP, and the channel is strained to fit the film. This is the pair's smallest fit, whose faces needn't be those that would grow. The learned potential PET-MAD, with D3's dispersion, relaxed 32 placings and chose the endings and how the two lie, on a thicker channel that was then cut to one layer. r²SCAN+rVV10 in our DFT code then relaxed the stack to 0.01 eV/Å, within any symmetry that it nearly had, and with the channel's furthest plane of atoms held where that potential left it. The DFT runs have no spin. It wasn't searched for unstable modes, and nothing tests whether the two would react.", "film": {"bulk_lattice_lengths_A": [5.427, 5.427, 5.427], "atoms": 63, "thickness_between_outer_atoms_A": 20.3, "plane_at_the_interface_before_relaxing": "3 F"}, "channel": {"bulk_lattice_lengths_A": [2.456, 2.456, 6.64], "atoms": 14, "thickness_between_outer_atoms_A": 0.0, "plane_at_the_interface_before_relaxing": "14 C", "strain_in_the_plane": "+2.3% and +2.3%"}, "shortest_distance_across": "3.06 Å, from the channel's C to the film's F"}, "warnings": ["The film meets the channel with a bare cut of its crystal, whose atoms lack neighbours. A real, passivated face may lie further off, and each Å of vacuum adds 11.3 m²/F."], "definitions": "The permittivity is along the film's normal. For a film of thickness t, 1/C per area is t/(ε ε₀) plus this one interface's inverse capacitance, and a capacitor's other interface adds its own. t counts from where the film would begin if all its atoms had the density of its middle, and each Å by which that plane is moved into the film adds 11.29/ε m²/F. A negative value only means that the film acts thinner than t. The added oxide thickness is the same quantity in Å of SiO₂. The channel's quantum capacitance is left out, and is a further term in series, which can be far larger. Here t counts from 2.15 Å above the channel's highest atom. Our DFT code's own output counts t from the input's dielectric_boundary, midway between the two sides, so it prints another value.", "with_relaxed_ions": {"method": "r²SCAN+rVV10, on 6×6 k-points with 0.026 eV of Fermi–Dirac smearing. A charged sheet over the film draws in 3×10¹² electrons per cm², and the values come from a straight line through the potential's change in the film. The ions relax in its field, at 0 K, with the film free along its normal and in shear but clamped in its plane. Constant forces cancel those that the first relaxation left.", "program": "Our DFT code (PAW, 500 eV)", "known_error": "The permittivity was a median of 4% from measurements at room temperature, on 39 crystals, but four of the five measured above 30 came out 18 to 110% too high. The inverse capacitance failed its check, and in trials on about 40 stacks a thicker film, a tighter relaxation or an electrode's finer k-mesh moved it by up to 0.8 m²/F, but for one that then fell into another structure.", "errors_from_the_lines_bend_and_any_leak_alone": {"permittivity": 0.01, "inverse_capacitance_m2_per_F": 0.04}, "static_permittivity": 6.91, "inverse_interface_capacitance_m2_per_F": 8.0, "added_oxide_thickness_A": 2.8}, "with_frozen_ions": {"method": "r²SCAN+rVV10, on 6×6 k-points with 0.026 eV of Fermi–Dirac smearing. A charged sheet over the film draws in 3×10¹² electrons per cm², and the values come from a straight line through the potential's change in the film. The ions are frozen.", "program": "Our DFT code (PAW, 500 eV)", "known_error": "The permittivity was 5% too high on average, against 36 measured crystals. This inverse capacitance wasn't compared with measurements. A k-mesh twice as fine moved it by up to 0.3 m²/F on ten electrodes. VASP repeated it within 0.5 on five of the six stacks that had a value in both codes.", "errors_from_the_lines_bend_and_any_leak_alone": {"permittivity": 0.0005, "inverse_capacitance_m2_per_F": 0.01}, "electronic_permittivity": 2.21, "inverse_interface_capacitance_m2_per_F": 11.2, "added_oxide_thickness_A": 3.9}, "bulk_crystal": {"method": "The dielectric response of the film's bulk crystal in r²SCAN+rVV10, along the film's normal, at 0 K and in a fixed cell", "program": "our DFT code", "known_error": "Against measurements, the electronic value was 5% too high on average (41 crystals). The static one was a median of 5% off (43), but up to 60% too high where a mode is soft, and over three times too high in rutile.", "pressure_at_this_lattice_GPa": -0.5, "static_permittivity": 7.05, "electronic_permittivity": 2.2}, "structure": {"about": "As relaxed above. The first 63 atoms are the film's.", "cell_in_the_plane_A": [[0.0, 6.647], [-5.756, -3.323]], "symbols": "F Ca F F Ca F F Ca F F Ca F F Ca F F Ca F F Ca F F Ca F F Ca F F Ca F F Ca F F Ca F F Ca F F Ca F F Ca F F Ca F F Ca F F Ca F F Ca F F Ca F F Ca F C C C C C C C C C C C C C C", "positions_A": "-3.96 2.18 29.24; -3.96 -0.03 28.45; -2.04 1.08 27.66; -3.96 -0.03 26.12; -2.04 1.08 25.34; -3.96 2.18 24.56; -2.04 1.08 22.99; -3.96 2.18 22.21; -3.96 -0.03 21.43; -3.95 2.18 19.87; -3.95 -0.03 19.09; -2.04 1.08 18.31; -3.95 -0.03 16.75; -2.04 1.08 15.97; -3.95 2.18 15.19; -2.04 1.08 13.62; -3.95 2.18 12.85; -3.95 -0.03 12.06; -3.95 2.18 10.52; -3.95 -0.03 9.73; -2.03 1.08 8.95; -5.87 -1.14 29.24; -5.87 3.29 28.45; -3.96 4.40 27.66; -5.87 3.29 26.12; -3.96 -2.25 25.34; -5.87 -1.14 24.56; -3.96 4.40 22.99; -5.87 -1.14 22.21; -0.12 -0.03 21.43; -5.87 -1.14 19.87; -0.12 -0.03 19.09; -3.95 4.40 18.31; -0.12 -0.03 16.75; -3.95 4.40 15.97; -5.87 -1.14 15.19; -3.95 -2.25 13.62; -0.12 2.18 12.85; -0.12 6.61 12.06; -0.12 2.18 10.52; -0.12 6.62 9.74; -3.95 4.40 8.96; -2.04 5.51 29.24; -2.04 3.29 28.45; -5.87 1.08 27.66; -2.04 3.29 26.12; -0.12 4.40 25.34; -2.04 5.51 24.56; -5.87 1.08 22.99; -2.04 5.51 22.21; -2.04 3.29 21.43; -2.04 5.51 19.87; -2.04 3.29 19.09; -5.87 1.08 18.31; -2.04 3.29 16.75; -5.87 1.08 15.97; -2.04 5.51 15.19; -0.12 4.40 13.62; -2.04 -1.14 12.85; -2.04 3.29 12.06; -2.04 -1.14 10.52; -2.04 3.29 9.73; -0.12 4.40 8.95; -2.87 0.90 6.00; -1.50 0.42 6.00; -0.40 1.37 6.00; -4.79 -2.43 6.00; -1.22 5.65 6.00; -5.61 1.85 6.00; -3.69 -1.48 6.00; -2.32 4.70 6.00; -4.51 2.80 6.00; -3.14 2.32 6.01; -5.33 0.42 6.00; -3.96 -0.05 6.00; -2.04 3.27 6.01; -0.67 2.80 6.00"}, "run_times": ["structure search with the learned potential PET-MAD and D3 (119 atoms): 374 s on 16 vCPUs (AMD EPYC).", "r²SCAN+rVV10 relaxation of the stack in our DFT code (77 atoms): 238 s on 16 vCPUs (AMD EPYC).", "r²SCAN+rVV10 gating of the stack with frozen ions in our DFT code (77 atoms): 478 s on 16 vCPUs (AMD EPYC).", "r²SCAN+rVV10 gating of the stack with relaxed ions in our DFT code (77 atoms): 780 s on 32 vCPUs (AMD EPYC).", "r²SCAN+rVV10 dielectric response of the bulk crystal in our DFT code (3 atoms): 15 s on 16 vCPUs (AMD EPYC)."]}